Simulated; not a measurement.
{"material": "amorphous Si₅₆B₂₀La₁₄Y₁₀ oxide", "family": "silicate glasses and oxynitrides", "design": {"base": "Si", "second": "Y", "second_percent": 10, "third": "B", "third_percent": 20, "fourth": "La", "fourth_percent": 14, "nitrogen": 0}, "nominal_atomic_percent": {"B": 7.19, "La": 5.04, "O": 64.03, "Si": 20.14, "Y": 3.6}, "method": "One cell of this glass, which learned potentials quenched from the melt and DFT then relaxed. One cell's values scatter about the glass's. Springs kept the hot anions from pairing. So fast a quench leaves more disorder than a real glass has, and the composition may really crystallise or unmix. VASP then calculated the cells in r²SCAN+rVV10 at one k-point, without spin. A cell counts as relaxed if no force is over 0.15 eV/Å. A learned potential proposes how the ions follow a strain or a field, and directions in which it slides are pinned. That can leave one cell's modulus a fifth too high. The moduli are Voigt's averages, an upper bound. Neighbours are counted within 1.32 times the cation's usual distance to its three nearest anions, and their means are over the cations. The mean bond length averages each kind of bond's median. The formation energy is from the elements' crystals and molecules, whose runs had their own cutoff and k-meshes, with no correction. The electrons' responses are plain r²SCAN's. The spectrum is of independent electrons on a finer mesh, with the empty bands raised by HSE06's shift. Tauc's line is fitted where α is 30,000 to 200,000 per cm, and no gap is given where it ends well below the cells' lowest transitions. The index is at 633 nm, from ε∞ in a finite field, with that spectrum's dispersion.", "check_against_measurements": {"summary": "Against measurements on dense films and bulk glasses of oxides and oxynitrides, this method's mean error, and its root-mean-square error in a change, were: density 1% low and 5% (45 cases); Young's modulus 18% low and 21% (29 cases); index 1% high and 3% (34 cases); dielectric constant κ 3% low and 37% (76 cases); Tauc gap 13% low and 23% (31 cases, and 1 with no value). Over amorphous materials of all sorts, they were 1% high and 2% for 50 bond lengths, and 1% high and 13% for 53 coordination numbers. No formation energy or thermal conductivity was compared.", "properties": {"density": {"bar": "met", "least_change_taken_as_resolved": "12%"}, "Young's modulus": {"bar": "missed, with an error in a change of 21% (23% among films), against a bar of 11% and 64% for predicting no change", "least_change_taken_as_resolved": "26%"}, "refractive index": {"bar": "missed, with an error in a change of 4.1% among films, against a bar of 3.5% and 19% for predicting no change", "least_change_taken_as_resolved": "7%"}, "dielectric constant κ": {"bar": "missed, with an error in a change of 37% (45% among films), against a bar of 15% and 90% for predicting no change", "least_change_taken_as_resolved": "57%"}, "Tauc gap": {"bar": "missed, with an error in a change of 23%, against a bar of 9% and 39% for predicting no change", "least_change_taken_as_resolved": "26%"}, "mean bond length": {"bar": "missed, with an error in a change of 2.7% among films, against a bar of 2% and 22% for predicting no change", "least_change_taken_as_resolved": "4%"}, "mean coordination number": {"bar": "missed, with an error in a change of 13% (15% among films), against a bar of 10% and 69% for predicting no change", "least_change_taken_as_resolved": "17%"}}}, "atoms_in_the_cell": {"B": 7, "La": 5, "O": 64, "Si": 20, "Y": 4}, "density_g_per_cm3": 3.407, "youngs_modulus_gpa": 62.393, "mean_coordination": 4.583, "mean_bond_length_angstrom": 1.913, "formation_energy_ev_per_atom": -3.106, "static_dielectric_constant": 8.554, "refractive_index": 1.66, "tauc_gap_ev": 6.555, "bulk_modulus_gpa": 33.767, "shear_modulus_gpa": 26.171, "electronic_dielectric_constant": 2.716, "hse06_gap_between_levels_at_gamma_ev": 5.942, "failures": [], "structure_from_the_learned_potential": {"cubic_cell_side_angstrom": 11.004, "positions_angstrom": {"B": [[6.847, 7.886, 1.46], [8.176, 5.278, 9.065], [7.851, 3.138, 1.73], [9.021, 7.21, 2.588], [9.771, 0.641, 9.152], [6.821, 8.933, 10.254], [2.887, 4.764, 6.803]], "La": [[4.738, 2.046, 0.888], [5.981, 5.25, 3.224], [9.152, 10.261, 2.935], [1.632, 0.261, 10.476], [6.343, 1.357, 4.513]], "O": [[5.734, 7.093, 5.31], [7.902, 4.119, 8.354], [9.017, 1.335, 8.259], [7.689, 10.012, 4.553], [4.393, 6.956, 8.504], [3.394, 6.827, 0.229], [4.371, 4.47, 1.529], [1.955, 9.234, 0.307], [8.254, 8.865, 7.264], [3.649, 6.909, 3.875], [2.399, 1.264, 8.116], [9.867, 3.997, 4.474], [4.775, 10.332, 4.802], [2.116, 1.523, 1.443], [6.683, 2.815, 2.359], [8.002, 8.206, 2.163], [2.334, 4.455, 10.896], [3.868, 1.716, 5.918], [4.771, 2.563, 8.351], [10.663, 1.811, 5.879], [4.068, 0.228, 10.415], [2.26, 0.293, 3.83], [6.926, 2.958, 6.299], [9.378, 0.402, 10.456], [0.851, 7.02, 10.585], [10.36, 6.541, 5.366], [0.103, 1.808, 3.256], [8.222, 4.458, 1.742], [0.672, 2.674, 9.867], [7.037, 0.319, 6.594], [7.659, 10.989, 1.453], [4.839, 4.92, 10.071], [7.921, 6.439, 8.389], [3.298, 9.222, 2.888], [4.723, 3.737, 4.598], [8.646, 5.244, 10.313], [6.794, 1.464, 10.43], [3.352, 5.767, 6.055], [6.167, 6.774, 1.701], [4.615, 0.714, 2.718], [10.405, 9.398, 5.344], [6.348, 8.739, 0.483], [3.14, 4.698, 8.126], [0.427, 5.109, 9.018], [8.687, 2.319, 1.036], [8.766, 1.458, 4.264], [5.999, 9.531, 9.304], [2.289, 3.689, 6.179], [4.759, 0.102, 7.827], [10.224, 7.562, 8.588], [3.668, 8.262, 6.411], [1.414, 8.013, 4.511], [8.011, 5.284, 5.87], [10.079, 8.017, 3.225], [1.746, 7.299, 8.075], [10.755, 4.447, 0.577], [10.973, 0.218, 8.663], [2.446, 2.841, 3.747], [9.562, 6.598, 1.427], [3.314, 9.271, 8.861], [8.087, 8.55, 9.891], [8.478, 6.237, 3.584], [1.701, 7.262, 2.065], [5.725, 5.063, 7.422]], "Si": [[8.637, 7.915, 8.49], [4.6, 5.344, 8.536], [0.819, 4.178, 10.391], [1.718, 1.596, 3.001], [3.227, 7.932, 7.963], [3.374, 3.028, 5.039], [9.235, 5.487, 4.814], [4.553, 10.276, 9.232], [9.334, 5.184, 0.77], [0.542, 6.765, 9.035], [10.804, 7.996, 4.695], [8.068, 0.99, 0.301], [2.004, 7.667, 0.523], [3.884, 1.498, 7.567], [7.118, 4.416, 6.899], [3.732, 5.234, 0.272], [4.152, 7.016, 5.424], [2.483, 7.896, 3.307], [10.103, 2.353, 4.458], [3.753, 10.622, 3.582]], "Y": [[6.805, 1.727, 8.211], [0.618, 2.325, 7.726], [9.166, 10.868, 6.342], [6.297, 9.244, 5.999]]}}, "structure_relaxed_by_dft": {"cubic_cell_side_angstrom": 10.974, "positions_angstrom": {"B": [[6.845, 7.857, 1.43], [8.123, 5.27, 9.08], [7.848, 3.115, 1.764], [9.013, 7.207, 2.579], [9.742, 0.67, 9.111], [6.807, 8.943, 10.237], [2.873, 4.75, 6.781]], "La": [[4.714, 2.042, 0.902], [5.974, 5.258, 3.215], [9.116, 10.243, 2.953], [1.615, 0.244, 10.383], [6.331, 1.347, 4.51]], "O": [[5.736, 7.075, 5.343], [7.866, 4.124, 8.334], [9.041, 1.452, 8.237], [7.669, 10.028, 4.592], [4.376, 6.928, 8.488], [3.374, 6.808, 0.218], [4.352, 4.455, 1.541], [1.855, 9.197, 0.329], [8.248, 8.846, 7.259], [3.681, 6.902, 3.866], [2.362, 1.243, 8.035], [9.861, 4.014, 4.443], [4.758, 10.284, 4.801], [2.112, 1.492, 1.408], [6.659, 2.805, 2.367], [7.988, 8.196, 2.153], [2.345, 4.41, 10.852], [3.848, 1.689, 5.838], [4.749, 2.524, 8.255], [10.637, 1.827, 5.833], [4.052, 0.261, 10.346], [2.235, 0.292, 3.825], [6.931, 2.968, 6.248], [9.335, 0.405, 10.406], [0.837, 6.939, 10.562], [10.361, 6.548, 5.365], [0.096, 1.812, 3.208], [8.242, 4.427, 1.795], [0.673, 2.611, 9.848], [7.033, 0.331, 6.645], [7.63, 10.931, 1.445], [4.843, 4.889, 10.048], [7.834, 6.447, 8.44], [3.292, 9.2, 2.857], [4.71, 3.752, 4.587], [8.615, 5.194, 10.317], [6.777, 1.49, 10.418], [3.308, 5.768, 6.036], [6.219, 6.699, 1.603], [4.585, 0.723, 2.73], [10.394, 9.405, 5.334], [6.315, 8.739, 0.488], [3.126, 4.674, 8.105], [0.422, 5.034, 8.98], [8.682, 2.29, 1.07], [8.73, 1.495, 4.206], [5.987, 9.526, 9.268], [2.277, 3.67, 6.151], [4.692, 0.036, 7.741], [10.178, 7.491, 8.574], [3.648, 8.252, 6.412], [1.443, 8.007, 4.515], [8.031, 5.299, 5.883], [10.076, 8.021, 3.219], [1.725, 7.25, 8.054], [10.746, 4.41, 0.59], [10.906, 0.171, 8.587], [2.431, 2.847, 3.7], [9.557, 6.581, 1.429], [3.279, 9.224, 8.884], [8.088, 8.583, 9.889], [8.465, 6.25, 3.588], [1.699, 7.205, 2.076], [5.701, 5.044, 7.383]], "Si": [[8.604, 7.897, 8.496], [4.59, 5.316, 8.515], [0.825, 4.121, 10.37], [1.712, 1.589, 2.966], [3.201, 7.9, 7.956], [3.358, 3.025, 4.996], [9.235, 5.5, 4.805], [4.529, 10.242, 9.185], [9.327, 5.155, 0.793], [0.529, 6.695, 9.01], [10.804, 8.001, 4.692], [8.046, 0.982, 0.312], [1.968, 7.626, 0.528], [3.854, 1.452, 7.482], [7.104, 4.422, 6.866], [3.728, 5.216, 0.272], [4.149, 7.004, 5.431], [2.495, 7.866, 3.297], [10.076, 2.37, 4.413], [3.734, 10.588, 3.588]], "Y": [[6.81, 1.778, 8.203], [0.591, 2.347, 7.684], [9.162, 10.849, 6.365], [6.274, 9.245, 6.045]]}}, "run_times": ["melt and quench on the learned potential PET-MAD-S 1.6 (with VASP's single points, to correct its pressure), 6 runs (100 to 103 atoms): 6,202 to 6,878 s each on 4 vCPUs (AMD EPYC).", "r²SCAN+rVV10 relaxation in VASP, 6 runs (100 to 103 atoms): 503 to 4,855 s each on 16 vCPUs (AMD EPYC, Intel Xeon).", "r²SCAN response to a field in VASP, 4 runs (100 atoms): 1,839 to 2,749 s each on 16 vCPUs (AMD EPYC, Intel Xeon).", "r²SCAN+rVV10 force constants in VASP, 4 runs (100 atoms): 648 to 889 s each on 16 vCPUs (AMD EPYC, Intel Xeon).", "r²SCAN+rVV10 elastic constants in VASP, 6 runs (100 to 103 atoms): 1,051 to 1,396 s each on 16 vCPUs (AMD EPYC).", "HSE06 levels in VASP, 4 runs (100 atoms): 211 to 278 s each on 16 vCPUs (AMD EPYC).", "r²SCAN optical spectrum in VASP, 4 runs (100 atoms): 696 to 1,538 s each on 16 vCPUs (AMD EPYC).", "r²SCAN response to a field in VASP (again, by damped steps, as the Born charges had missed their sum rule), 2 runs (100 atoms): 1,591 to 5,753 s each on 16 vCPUs (AMD EPYC, Intel Xeon)."]}